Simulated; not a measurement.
{"formula": "YTaNi2Sn2", "space_group": "Pmn2_1", "property": "orbital make-up of the electronic states", "method": {"name": "r²SCAN, with Löwdin's projections of the states", "program": "our DFT code", "known_error": "In our tests on 61 crystals, our DFT code and VASP agreed within 0.05 eV on a centre and 1 point on a share nine times in ten, but another choice of orbitals often changes a share by 10 to 60% of itself, and typically moves a centre by 0.1 eV, or by 0.3 for an early metal's d and 0.7 for a metal's p."}, "notes": ["Our DFT code projects the states on free atoms' orbitals, made orthogonal by Löwdin's method, and our own script averages over energy, so counts and shares are approximate.", "A shell's centre is the mean energy of the middle 80% of its filled states, over all its element's atoms, and its marks are the means around their 10% and 90% points. Its count includes its share of the bonds, so a formally empty shell has one too.", "Energies are from the valence-band top, and states are counted down to −12 eV, or −17 for Y 4d, Ta 5d, Sn 5s and Sn 5p. A shell may have gaps between its marks, so its centre is a mean and needn't be a level. Weight in a distant band can pull a mark far out, and the centre too.", "The shares of the highest filled and the lowest empty state are means over any states that are degenerate with them. Those within 0.3 eV can differ, since a flatter band nearby can outweigh that state.", "The rest of the states lies in shells that aren't named, such as most elements' outer s, or in no orbital, as between the atoms. Most metals' empty p shells aren't projected on, so their neighbours' counts and shares take in part of that weight.", "The d shell of Y is wide enough to take in part of the neighbours' states, so its weight in the filled states can be too high.", "These states are calculated without spin–orbit coupling, which would split Sn 5p and Ta 5d.", "The remaining notes are on the crystal's structure and ground state.", "In an intermetallic compound, boride, carbide or silicide of a transition metal, the gap in r²SCAN can be too wide as well as too narrow."], "values": {"filled_shells": {"Y 4d": {"electrons_per_atom": 2.3, "centre_eV": -2.05, "lower_mark_eV": -6.3, "upper_mark_eV": -0.4}, "Ta 5d": {"electrons_per_atom": 4.0, "centre_eV": -2.22, "lower_mark_eV": -5.1, "upper_mark_eV": -0.5}, "Ni 3d": {"electrons_per_atom": 8.8, "centre_eV": -2.1, "lower_mark_eV": -3.2, "upper_mark_eV": -1.0}, "Sn 5s": {"electrons_per_atom": 1.3, "centre_eV": -7.71, "lower_mark_eV": -8.9, "upper_mark_eV": -4.4}, "Sn 5p": {"electrons_per_atom": 3.1, "centre_eV": -2.57, "lower_mark_eV": -4.7, "upper_mark_eV": -0.6}}, "shares_within_0.3_eV_of_the_valence_band_top_percent": {"Ta 5d": 29, "Y 4d": 28, "Sn 5p": 20, "Ni 3d": 17, "the rest": 6}, "shares_within_0.3_eV_of_the_conduction_band_bottom_percent": {"Ni 3d": 36, "Ta 5d": 30, "Sn 5p": 15, "Y 4d": 15, "the rest": 3}, "shares_of_the_highest_filled_state_percent": {"Ta 5d": 41, "Y 4d": 39, "Sn 5p": 8, "Ni 3d": 3, "the rest": 8}, "shares_of_the_lowest_empty_state_percent": {"Ni 3d": 42, "Ta 5d": 25, "Y 4d": 17, "Sn 5p": 14, "the rest": 2}}, "structure": {"cell": {"a": 4.315, "b": 8.74, "c": 6.166}, "sites": [["Y", "2a", 0, 0.1206, 0], ["Ta", "2a", 0, 0.6229, 0.0101], ["Ni", "2a", 0, 0.3905, 0.2682], ["Ni", "2a", 0, 0.8496, 0.2353], ["Sn", "2a", 0, 0.1373, 0.4966], ["Sn", "2a", 0, 0.6198, 0.5169]], "relaxed_in": "r²SCAN", "starting_structure": "a calculated one from the Open Quantum Materials Database"}, "ground_state": {"method": "r²SCAN", "program": "our DFT code", "energy_above_hull_meV_per_atom": 0, "magnetic_order": "none"}, "run_times": {"this_property": ["Our DFT code, r²SCAN single point with density of states (12 atoms, 140 k-points, 819-point k-mesh for the density of states): 50 s on 16 vCPUs (AMD EPYC)."]}}